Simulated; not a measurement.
{"formula": "La8Ge5Bi", "space_group": "I-4", "property": "Bader charges", "method": {"name": "r²SCAN, with Bader's analysis of the density", "program": "our DFT code", "known_error": "In our tests on over 100 crystals, our DFT code's and VASP's mean charges of an element differed by 0.01 e in the median, and by about 0.3 e at most, in perchlorates, where our DFT code's match a calculation with all the electrons."}, "notes": ["A Bader charge is not an oxidation state: in a salt it's usually smaller, and in an alloy it also counts how the atoms share the space.", "Our own script averages the atoms' charges, and gives any maximum of the density on a bond between two like atoms of a non-metal or metalloid to those atoms.", "Electrons between the atoms, as in an electride, count as an atom's unless the density has a maximum there.", "The values leave out spin–orbit coupling."], "values": {"mean_charges_e": {"La": 1.38, "Ge": -1.89, "Bi": -1.61}, "mean_basin_volumes_Å3": {"La": 25.3, "Ge": 36.2, "Bi": 42.5}}, "structure": {"cell": {"a": 9.5, "c": 9.442}, "sites": [["La", "8g", 0.0647, 0.3118, 0.9359], ["La", "8g", 0.0687, 0.1703, 0.3131], ["Ge", "2a", 0, 0, 0], ["Ge", "8g", 0.1268, 0.2497, 0.624], ["Bi", "2c", 0, 0.5, 0.25]], "relaxed_in": "r²SCAN", "starting_structure": "a calculated one from the Alexandria database"}, "ground_state": {"method": "r²SCAN", "program": "our DFT code", "energy_above_hull_meV_per_atom": 11, "magnetic_order": "none"}, "run_times": {"this_property": ["Our DFT code, r²SCAN single point with Bader charges (14 atoms, 6×6×6 k-mesh): 24 s on 16 vCPUs (AMD EPYC)."]}}